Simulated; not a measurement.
{"formula": "PbCdCoO4", "space_group": "Imma", "property": "band gap", "method": {"name": "HSE06, without phonons or spin–orbit coupling, but for the values that name the coupling", "program": "dft", "known_error": "In our tests on 44 magnetic insulators of 3d metals, HSE06 missed the measured gap, mostly an edge of absorption, by 0.7 eV on average, and was usually too wide."}, "notes": ["Whether the gap is direct is judged in the zone of the magnetic cell, which is twice as large as the crystal's primitive cell and folds its bands.", "HSE06 can hold up moments and open a false gap in a compound that is really a metal, as many with one d electron or a mixed valence are.", "That is with the moments along c, and is only an estimate, since a magnet's band edges may be other states in the two methods.", "The remaining notes are on the crystal's structure and ground state.", "r²SCAN+U can choose the wrong magnetic order, or give one to a crystal that really has none."], "caution": "The crystal's structure or ground state is in some doubt; see the notes after the results.", "structure": {"cell": {"a": 6.287, "b": 6.616, "c": 9.096}, "sites": [["Pb", "4a", 0, 0, 0], ["Cd", "4e", 0, 0.25, 0.6411], ["Co", "4c", 0.25, 0.25, 0.25], ["O", "8h", 0, 0.0341, 0.2347], ["O", "8i", 0.2322, 0.25, 0.0129]], "relaxed_in": "r²SCAN+U (U = 2.3 eV on Co)", "starting_structure": "a calculated one from the Alexandria database"}, "values": {"band_gap_eV": 0.92, "gap_type": "indirect", "least_direct_gap_eV": 0.98, "band_gap_with_spin_orbit_eV": 0.93, "sizes_of_the_largest_moments_within_atomic_spheres_μB": {"Co": 2.65}}, "ground_state": {"method": "r²SCAN+U", "program": "dft", "energy_above_hull_meV_per_atom": 46, "band_gap_eV": 0.28, "band_gap_with_spin_orbit_eV": 0.29, "magnetic_order": "antiferromagnetic"}, "notes_on_the_results": {"notes": ["The gap with spin–orbit coupling is HSE06's, plus the 0.01 eV that the coupling adds to the gap in r²SCAN+U on this structure.", "The coupling changes the ground state's gap by at most a third, and on average narrows its direct gaps by under a third of the least one, so the bands are taken not to be inverted by it.", "The remaining notes are on the crystal's structure and ground state.", "The ground state's band edges weren't searched for again with spin–orbit coupling, so its gap with that may be too wide."]}, "run_times": {"this_property": ["HSE06 single point with band energies, 3 runs (28 atoms, 24 k-points, bands at 4 k-points, spin-polarised): 54 to 66 s each on 16 vCPUs (AMD EPYC), summing to 3.0 min.", "PBEsol+U single point, 2 runs (28 atoms, 8 k-points, spin-polarised): 30 to 44 s each on 4 vCPUs (Intel Xeon).", "PBEsol+U search for the lowest filling of the orbitals (28 atoms, 8 k-points, spin-polarised, light settings): 7.9 min on 4 vCPUs (Intel Xeon).", "Together these used 84 vCPU-minutes."]}}